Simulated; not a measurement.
{"series": "Capture at the levels of Ca_Al–Mg_Al in α-Al₂O₃", "what_changes": "the charge", "about": "These values are gathered from the members' own records, and the series may have further members that aren't given here. A pair of members is compared in the methods that have both. The methods disagree on it if two put it in opposite orders, each by more than any stated margin, and it's otherwise too close to tell if one is within that margin. Signs are counted likewise. A percentage is null where the mean size is within the margin. Agreement between methods doesn't show that they're right.", "quantities": [{"quantity": "the level above the valence band, in eV", "methods_and_checks": ["DFT, in supercells of 120 to 224 sites, with the screened hybrid HSE06, r²SCAN with 1/ε∞ of exact exchange (DD-r²SCAN), the middle-range hybrid HISS and plain r²SCAN. Each has its own band edges and its own curves, along the line between the two charges' minima. A small v is a vacancy. HSE06's levels passed their lab check, missing 55 measured ones, mostly in Si, Ge and GaN, by 0.13 eV on average (10% of the gap), while HISS's and r²SCAN's failed it. HSE06's differences within a host missed by 0.14 eV, nearly their own mean size, its only three in oxides were about 0.4 eV too shallow, and no gate oxide or silicon nitride was checked."], "members": [{"member": "(+2/+1)", "note": "Its own record has further notes. It's outside the gap in r²SCAN. The search for starts, in HSE06 or r²SCAN, met a state well under its own lowest Ca_Al–Mg_Al(+2), at this charge or another, in which the host had rearranged further or another defect had formed. That state wasn't taken as a start. The search for starts, in HSE06 or r²SCAN, met a state well under its own lowest Ca_Al–Mg_Al(+1), at this charge or another, in which the host had rearranged further or another defect had formed. That state wasn't taken as a start.", "DD-r²SCAN": 1.2, "HISS": 0.66, "r²SCAN": -0.29}, {"member": "(+1/0)", "note": "Its own record has further notes. The search for starts, in HSE06 or r²SCAN, met a state well under its own lowest Ca_Al–Mg_Al(+1), at this charge or another, in which the host had rearranged further or another defect had formed. That state wasn't taken as a start.", "HSE06": 0.63, "DD-r²SCAN": 1.59, "HISS": 1.04, "r²SCAN": 0.06}, {"member": "(0/-1)", "note": "Its own record has further notes.", "HSE06": 1.27, "DD-r²SCAN": 2.21, "HISS": 1.95}, {"member": "(-1/-2)", "note": "Its own record has further notes.", "HSE06": 1.78, "DD-r²SCAN": 2.73, "HISS": 2.19, "r²SCAN": 1.16}]}, {"quantity": "the mean of the two charges' relaxation energies, in eV", "methods_and_checks": ["DFT, in supercells of 120 to 224 sites, with the screened hybrid HSE06, r²SCAN with 1/ε∞ of exact exchange (DD-r²SCAN), the middle-range hybrid HISS and plain r²SCAN. Each has its own band edges and its own curves, along the line between the two charges' minima. A small v is a vacancy. These missed their lab check: 20 in HSE06, mostly in GaN, were too large by 0.17 eV on average (53% of their mean), as an offset and not a factor, though changes within a host were good to 28%."], "members": [{"member": "(+2/+1)", "note": "Its own record has further notes. HSE06's, HISS's and r²SCAN's rest on an extended curve.", "HSE06": 1.44, "DD-r²SCAN": 1.66, "HISS": 1.7, "r²SCAN": 0.58}, {"member": "(+1/0)", "note": "Its own record has further notes. HSE06's and r²SCAN's rest on an extended curve.", "HSE06": 1.41, "DD-r²SCAN": 1.67, "HISS": 1.65, "r²SCAN": 0.87}, {"member": "(0/-1)", "note": "Its own record has further notes. In r²SCAN the relaxation energy of Ca_Al–Mg_Al(0) is from a calculated point that the curves leave out, where the carrier has partly spread.", "HSE06": 3.46, "DD-r²SCAN": 3.97, "HISS": 4.12}, {"member": "(-1/-2)", "note": "Its own record has further notes. r²SCAN's rests on an extended curve.", "HSE06": 1.42, "DD-r²SCAN": 1.61, "HISS": 1.62, "r²SCAN": 1.07}]}, {"quantity": "the classical barrier to capturing an electron, in eV, where the level is in the gap and the curves give one under 2.5", "methods_and_checks": ["DFT, in supercells of 120 to 224 sites, with the screened hybrid HSE06, r²SCAN with 1/ε∞ of exact exchange (DD-r²SCAN), the middle-range hybrid HISS and plain r²SCAN. Each has its own band edges and its own curves, along the line between the two charges' minima. A small v is a vacancy. These missed their lab check: half of 16 in HSE06 were 0.12 to 2.3 eV where the measured activation energy is under 0.09, so a high one doesn't show that the real capture is slow."], "members": [{"member": "(+2/+1)", "note": "Its own record has further notes. HSE06's is over 2.5."}, {"member": "(+1/0)", "note": "Its own record has further notes. HSE06's is over 2.5."}, {"member": "(0/-1)", "note": "Its own record has further notes. HSE06's is 0.2 to 0.3, by where the extension begins. DD-r²SCAN's and HISS's rest on an extended curve."}, {"member": "(-1/-2)", "note": "Its own record has further notes."}]}, {"quantity": "the classical barrier to capturing a hole, in eV, where the level is in the gap and the curves give one under 2.5", "methods_and_checks": ["DFT, in supercells of 120 to 224 sites, with the screened hybrid HSE06, r²SCAN with 1/ε∞ of exact exchange (DD-r²SCAN), the middle-range hybrid HISS and plain r²SCAN. Each has its own band edges and its own curves, along the line between the two charges' minima. A small v is a vacancy. These missed their lab check: half of 16 in HSE06 were 0.12 to 2.3 eV where the measured activation energy is under 0.09, so a high one doesn't show that the real capture is slow."], "members": [{"member": "(+2/+1)", "note": "Its own record has further notes. HSE06's rests on an extended curve.", "DD-r²SCAN": 0.01}, {"member": "(+1/0)", "note": "Its own record has further notes. HSE06's, DD-r²SCAN's, HISS's and r²SCAN's rest on an extended curve.", "HSE06": 0.07, "DD-r²SCAN": 0.0, "HISS": 0.05}, {"member": "(0/-1)", "note": "Its own record has further notes.", "DD-r²SCAN": 0.09}, {"member": "(-1/-2)", "note": "Its own record has further notes. HSE06's, DD-r²SCAN's, HISS's and r²SCAN's rest on an extended curve.", "r²SCAN": 0.04}]}]}